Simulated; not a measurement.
{"formula": "Sc11Ge10", "space_group": "I4/mmm", "property": "pair of antisites", "of": {"defect": "Ge and Sc on each other's sites", "charge": 0}, "method": {"name": "r²SCAN supercell, relaxed in a fixed cell", "program": "dft", "known_error": "It wasn't checked against measurement; in seven tests a larger cell changed it by up to 0.34 eV, and may change it by more where the two atoms aren't neighbours or leave their sites."}, "notes": ["Two nearby atoms of unlike elements, from among Ge and Sc, were exchanged in a supercell of 84 atoms that repeats every 10.3 Å, and all atoms were relaxed in the fixed cell.", "An element's sites are numbered in the order in which the structure lists them."], "structure": {"cell": {"a": 10.276, "c": 15.308}, "sites": [["Sc", "4e", 0, 0, 0.3372], ["Sc", "8h", 0.1762, 0.1762, 0], ["Sc", "16n", 0, 0.2521, 0.1895], ["Sc", "16n", 0, 0.3282, 0.3984], ["Ge", "4d", 0, 0.5, 0.25], ["Ge", "4e", 0, 0, 0.1158], ["Ge", "8h", 0.3754, 0.3754, 0], ["Ge", "8i", 0.3564, 0, 0], ["Ge", "16m", 0.2069, 0.2069, 0.3213]], "relaxed_in": "r²SCAN", "starting_structure": "a calculated one from the Materials Project"}, "values": {"energy_to_exchange_two_nearby_atoms_eV": 0.95}, "ground_state": {"method": "r²SCAN", "program": "dft", "energy_above_hull_meV_per_atom": 17, "magnetic_order": "none"}, "notes_on_the_results": {"notes": ["The cheapest pair that stays exchanged is Ge3–Sc2 (2.89 Å), whose exchange takes 0.95 eV.", "The mean distance to the atoms that were nearest to each site goes from 2.56 to 3.15 Å with Sc on Ge3's site (2 Ge) and from 2.69 to 2.73 Å with Ge on Sc2's site (1 Sc and 2 Ge, which end at 2.66 to 2.89 Å). The distances that shorten by 0.4 Å or more, to under 3.6 Å, are 2 Ge–Sc from 3.86 to 2.92 Å, 2 Ge–Ge from 3.11 to 2.54 Å and 2 Ge–Sc from 3.62 to 3.08 Å. Besides, 1 Ge and 1 Sc move by 1.0 Å.", "It has a moment of 2.44 μB.", "A learned potential (PET-OMat) gave DFT its first guesses, and found no other low minimum by pushing the atoms around this pair, leaving aside any in which it goes back. Also relaxed: Ge5–Sc2 (4.94 Å), 4.07 eV higher; Ge5–Sc2 (5.67 Å), 4.35 eV higher; Ge5–Sc4 (4.95 Å), 4.41 eV higher; Ge5–Sc4 (4.53 Å), 4.42 eV higher; Ge4–Sc3 (3.09 Å), 5.57 eV higher. Part of that comparison is only on the relaxation's coarser k-points. Ge5–Sc2 (3.22 Å), Ge5–Sc4 (2.73 Å), Ge4–Sc2 (2.59 Å), Ge5–Sc3 (3.05 Å), Ge1–Sc3 (2.71 Å) and Ge2–Sc1 (3.39 Å) don't count, since on relaxing one of the two atoms goes back to its own site. Further pairs were relaxed only with that potential, which puts Ge3–Sc4 (2.90 Å), Ge3–Sc1 (3.08 Å), Ge3–Sc3 (4.99 Å) and 21 more higher, though it can misrank them."]}, "run_times": {"this_property": ["The learned potential PET-OMat, relaxations of a supercell with an antisite pair, 2 runs (84 atoms): 47 s (12 defect positions) and 80 s (24 defect positions) on 16 vCPUs.", "r²SCAN relaxation in a fixed cell, 22 runs (84 atoms, 18 k-points): from 2.3 min (5 steps) to 18 min (spin-polarised, 4 steps) on 16 vCPUs (AMD EPYC), summing to 3.2 h.", "r²SCAN single point, 32 runs: from 12 s (42 atoms, 36 k-points) to 22 min (84 atoms, 18 k-points, spin-polarised) on 16 vCPUs (AMD EPYC), summing to 4.9 h.", "r²SCAN single point (84 atoms, 96 k-points, spin-polarised): 6.8 min on 32 vCPUs (AMD EPYC).", "Together these used 135 vCPU-hours.", "Its runs, timed or not, include those on the perfect crystal."]}}